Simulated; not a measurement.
{"formula": "La3GdCu2O8", "space_group": "P4mm", "property": "Mössbauer parameters", "of": {"nucleus": "155Gd"}, "method": {"name": "r²SCAN", "program": "dft", "known_error": "In our tests its isomer shifts missed 17 measured ones by 0.02 mm/s on average, of a range of 0.7."}, "notes": ["The parameters are for atoms at rest. Velocities are for the γ ray of 86.5 keV. They are calculated without the U, on the structure and in the magnetic order that r²SCAN+U gave. The coupling is eQVzz, for the ground level's tabulated quadrupole moment Q of +1270 mb (Stone, IAEA, INDC(NDS)-0833, 2021).", "The isomer shift is against a source in SmPd₃, from the density at the nucleus by a straight line that is fitted to the measured shifts of 17 sites. Thirteen of those sites are in closely related silicides, and none is in an oxide. In our tests on three metals, Vzz was 0.4 to 1.6 times the measured one.", "Spin–orbit coupling is left out, which can move the gradients at and beside Gd. In our tests it moved some heavy elements' by next to nothing, and Bi's in Bi₂Se₃ by over half.", "The gradients are those of the magnetic state, whose order, uneven filling of the orbitals or slight distortion can give a site a gradient or an asymmetry that the structure's symmetry forbids.", "The remaining notes are on the crystal's structure and ground state.", "In our tests on ten oxides and oxychlorides of divalent Cu, the gap in r²SCAN with a U missed measured ones by 0.4 eV on average, and was from 1.0 too narrow to 0.4 too wide.", "r²SCAN+U can choose the wrong magnetic order, or give one to a crystal that really has none."], "caution": "The crystal's structure or ground state is in some doubt; see the notes after the results.", "structure": {"cell": {"a": 3.97, "c": 12.412}, "sites": [["La", "1a", 0, 0, 0], ["La", "1a", 0, 0, 0.3018], ["La", "1b", 0.5, 0.5, 0.5097], ["Gd", "1b", 0.5, 0.5, 0.8024], ["Cu", "1a", 0, 0, 0.6631], ["Cu", "1b", 0.5, 0.5, 0.1508], ["O", "2c", 0.5, 0, 0.1505], ["O", "2c", 0.5, 0, 0.4054], ["O", "2c", 0.5, 0, 0.6608], ["O", "2c", 0.5, 0, 0.8959]], "relaxed_in": "r²SCAN+U (U = 3 eV on Cu)", "starting_structure": "a guess, made by putting other elements into another crystal's structure, and relaxing or resizing it with learned potentials"}, "values": {"sites": {"Gd": {"isomer_shift_mm_per_s": 0.55, "quadrupole_coupling_mm_per_s": 3.15, "Vzz_1e21_V_per_m2": 7.16, "asymmetry": 0.0, "Vzz_axis": "along c"}}}, "ground_state": {"method": "r²SCAN+U", "program": "dft", "energy_above_hull_meV_per_atom": 7, "magnetic_order": "antiferromagnetic"}, "notes_on_the_results": {"notes": ["No hyperfine field is given, since in our tests at Eu and Gd its contact part was 3 to 8 times the whole measured field.", "The remaining notes are on the crystal's structure and ground state.", "The electrons with a U may settle in several states, and this is the lowest that a search found in this cell."]}, "run_times": {"this_property": ["r²SCAN single point (28 atoms, 32 k-points, spin-polarised): 8.7 min on 4 vCPUs (Intel Xeon).", "r²SCAN single point (28 atoms, 100 k-points, spin-polarised): 3.0 min on 16 vCPUs (Intel Xeon).", "r²SCAN single point with electric field gradients (28 atoms, 100 k-points, spin-polarised): 4.2 min on 16 vCPUs (Intel Xeon).", "Together these used 2.5 vCPU-hours."]}}